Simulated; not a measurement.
{"formula": "Fr2AgAmCl6", "space_group": "Fm-3m", "property": "orbital make-up of the electronic states", "method": {"name": "r²SCAN+rVV10, with Löwdin's projections of the states", "program": "our DFT code", "known_error": "In our tests on 61 crystals, our DFT code and VASP agreed within 0.05 eV on a centre and 1 point on a share nine times in ten, but another choice of orbitals often changes a share by 10 to 60% of itself, and typically moves a centre by 0.1 eV, or by 0.3 for an early metal's d and 0.7 for a metal's p."}, "notes": ["Our DFT code projects the states on free atoms' orbitals, made orthogonal by Löwdin's method, and our own script averages over energy, so counts and shares are approximate.", "A shell's centre is the mean energy of the middle 80% of its filled states, over all its element's atoms, and its marks are the means around their 10% and 90% points. Its count includes its share of the bonds, so a formally empty shell has one too.", "Energies are from the valence-band top, and states are counted down to −12 eV, or −17 for Am 6d and Cl 3p. A shell may have gaps between its marks, so its centre is a mean and needn't be a level. Weight in a distant band can pull a mark far out, and the centre too.", "In reality the 5f states of Am are much changed by spin–orbit coupling and by correlation, which are left out, so their figures are only a rough guide.", "The shares of the highest filled and the lowest empty state are means over any states that are degenerate with them. Those within 0.3 eV can differ, since a flatter band nearby can outweigh that state.", "The rest of the states lies in shells that aren't named, such as most elements' outer s, or in no orbital, as between the atoms. Most metals' empty p shells aren't projected on, so their neighbours' counts and shares take in part of that weight.", "The d shell of Am is wide enough to take in part of the neighbours' states, so its weight in the filled states can be too high.", "The remaining notes are on the crystal's structure and ground state.", "Nearly all the compounds of Am and Fr from which the hull is built are copies of like elements' compounds, so a missing competing phase is likelier than usual.", "A partly filled 5f shell has several states in r²SCAN, and a calculation can end in one that is up to 0.1 eV per atom above the lowest, with another gap and another ranking of the magnetic orders. In our tests against measurement, r²SCAN bound trivalent americium too weakly, by about 0.8 eV for each Am atom, and tetravalent by 0.4. So it can make americium divalent where it really isn't.", "The ground state's moments on americium are the spins alone, without the orbital moments that spin–orbit coupling brings. In trivalent americium, the usual kind, the orbital moment cancels the spin, so americium may really have no moment.", "r²SCAN puts the filled 5f levels of americium too high and the empty ones too low, so the real gap may be much wider than r²SCAN's, as it was by 1.5 to 2 eV in our tests of three dioxides.", "r²SCAN+rVV10 can choose the wrong magnetic order, or give one to a crystal that really has none."], "caution": "The crystal's structure or ground state is in some doubt; see the notes after the results.", "values": {"filled_shells": {"Ag 4d": {"electrons_per_atom": 9.9, "centre_eV": -2.26, "lower_mark_eV": -4.0, "upper_mark_eV": -1.0}, "Am 6d": {"electrons_per_atom": 1.9, "centre_eV": null, "lower_mark_eV": null, "upper_mark_eV": -2.4}, "Am 5f": {"electrons_per_atom": 6.3, "centre_eV": -0.78, "lower_mark_eV": -2.3, "upper_mark_eV": -0.2}, "Cl 3p": {"electrons_per_atom": 5.5, "centre_eV": -2.95, "lower_mark_eV": -4.3, "upper_mark_eV": -1.8}}, "shares_within_0.3_eV_of_the_valence_band_top_percent": {"Am 5f": 70, "Cl 3p": 20, "Ag 4d": 7, "the rest": 2}, "shares_within_0.3_eV_of_the_conduction_band_bottom_percent": {"Am 5f": 82, "Cl 3p": 13, "Ag 4d": 2, "the rest": 2}, "shares_of_the_highest_filled_state_percent": {"Am 5f": 55, "Cl 3p": 31, "Ag 4d": 13, "the rest": 1}, "shares_of_the_lowest_empty_state_percent": {"Am 5f": 88, "Cl 3p": 8, "Ag 4d": 1, "the rest": 3}}, "structure": {"cell": {"a": 10.781}, "sites": [["Fr", "8c", 0.25, 0.25, 0.25], ["Ag", "4a", 0, 0, 0], ["Am", "4b", 0.5, 0.5, 0.5], ["Cl", "24e", 0.2501, 0, 0]], "relaxed_in": "r²SCAN+rVV10", "starting_structure": "a guess, made by putting other elements into another crystal's structure, with its cell estimated from like compounds, by learned potentials and a fit to DFT's volumes"}, "ground_state": {"method": "r²SCAN+rVV10", "program": "our DFT code", "energy_above_hull_meV_per_atom": 0, "magnetic_order": "antiferromagnetic", "kind_of_order_is_decided_in_this_method": false}, "notes_on_the_results": {"notes": ["Part of Am 6d lies far down, among the s bands, which pull its lower mark down to −15.2 eV, and can pull its centre too, which comes out at −6.25 eV, so neither is given as a value.", "The remaining notes are on the crystal's structure and ground state.", "The magnetic order is undecided, since the lowest states are too close to rank with confidence.", "In its magnetic order, a distortion strains the crystal by up to 0.7% and shifts atoms by up to 0.03 Å, which is averaged out in the structure that is given.", "The ground state's band edges weren't searched for again with spin–orbit coupling, so its gap with that may be too wide."]}, "run_times": {"this_property": ["Our DFT code, r²SCAN+rVV10 single point with density of states (40 atoms, 48 k-points, 320-point k-mesh for the density of states, spin-polarised): 18 min on 16 vCPUs (Intel Xeon)."]}}